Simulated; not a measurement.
{"formula": "RbAgCeBr6", "space_group": "P-31c", "property": "spin–orbit splittings at the band edges", "method": {"name": "r²SCAN with spin–orbit coupling", "program": "dft", "known_error": "In our tests on 11 semiconductors with no atom heavier than tellurium, r²SCAN's split-off energies were typically 5% under the measured ones (in Carrier and Wei, arXiv:cond-mat/0403409), while its gaps are usually too narrow, and its spin splittings have had only one test against measurement (Sakano et al., arXiv:1205.3005)."}, "notes": ["The bands, and so the gap, were made self-consistent with spin–orbit coupling, with no atom moved.", "The crystal has an inversion, which with time reversal keeps every level twofold, so no band's spins are split.", "The remaining notes are on the crystal's structure and ground state.", "r²SCAN leaves the 4f electron of trivalent Ce at the Fermi level, which can make an insulator a metal. A partly filled 4f shell has several states in r²SCAN, and a calculation can end in one that is up to 0.1 eV per atom above the lowest.", "r²SCAN+rVV10 puts Cu's and Ag's filled d levels too high, so such a compound's gap is typically 1 to 2 eV too narrow, and can close."], "caution": "The crystal's structure or ground state is in some doubt; see the notes after the results.", "values": {"r²SCAN_gap_without_the_coupling_eV": 0.71, "r²SCAN_gap_with_the_coupling_eV": 0.61, "valence_top_at": "Γ", "conduction_bottom_at": "Γ", "valence_spin_splitting_meV": 0, "valence_spin_splitting_coefficient_α_eV_Å": 0, "conduction_spin_splitting_meV": 0, "conduction_spin_splitting_coefficient_α_eV_Å": 0}, "structure": {"cell": {"a": 7.162, "c": 15.08}, "sites": [["Rb", "2b", 0, 0, 0], ["Ag", "2c", "1/3", "2/3", 0.25], ["Ce", "2d", "2/3", "1/3", 0.25], ["Br", "12i", 0.0054, 0.366, 0.6406]], "relaxed_in": "r²SCAN+rVV10", "starting_structure": "a calculated one from the Alexandria database"}, "ground_state": {"method": "r²SCAN+rVV10", "program": "dft", "energy_above_hull_meV_per_atom": 44, "magnetic_order": "none"}, "notes_on_the_results": {"notes": ["Without the coupling, neither edge is a threefold level that lies clear of the other bands, so no split-off energy is given.", "The remaining notes are on the crystal's structure and ground state.", "Its Ce comes out tetravalent, with no moment, which is doubtful in a compound without N, O, F or Cl: in our tests Ce was trivalent in all 30 such compounds that had a gap and a measured structure, though most of their formulas ask for that. So the real crystal, if it exists, may have moments on Ce, and then a narrower gap or none, whatever the method's usual error."]}, "run_times": {"this_property": ["r²SCAN single point, 2 runs (18 atoms): 28 s (32 k-points) and 35 s (75 k-points) on 4 vCPUs (Intel Xeon).", "r²SCAN single point with band energies, 3 runs (18 atoms, 48 k-points): from 6 s (bands at 16 k-points) to 32 s (bands at 42 k-points) on 16 vCPUs, summing to 58 s.", "r²SCAN+SOC single point with band energies (18 atoms, 32 k-points, with a search for the band edges over many further k-points): 31 s on 16 vCPUs (Intel Xeon).", "Together these used 28 vCPU-minutes."]}}